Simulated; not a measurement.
{"formula": "Cu3N", "space_group": "Pm-3m", "property": "the electronic and static permittivities, Born charges and optical vibrations at Γ", "method": {"name": "a repeat of the dielectric response, starting from the crystal as relaxed in r²SCAN", "program": "VASP 6.6.1; our DFT code", "the_first_calculation_was_run_in": "r²SCAN", "as_run": ["The electronic permittivity wasn't repeated. In r²SCAN the least direct gap is only 0.81 eV, and under 1 eV VASP's response needs more k-points than we give it time for. The ions' part of the permittivity wasn't repeated."], "the_first_calculation_in_general": "Perturbation theory gives the electronic permittivity and, except in most magnets, the Born charges. Where it can't take the ground state's functional, another stands in. Harmonic vibrations give the ions' part. Against measurements, r²SCAN's electronic permittivity was typically 5% off (HSE06's 2%), at worst 31% high or 66% low, and the top frequency 3%. Across 120 crystals, r²SCAN's static permittivity was typically 4% off below 20, and 21% above. Our DFT code gives the electrons' response and force constants. A repeat uses VASP. Our own scripts take slopes where runs give only forces or Berry phases, impose symmetry and sum rules, find the modes, and apply Gonze and Lee's formulas."}, "caution": "Some of these results are doubtful; see the notes after them.", "values": {"lowest_optical_vibration_at_Γ_in_cm⁻¹": 93, "highest_vibration_at_Γ_without_the_longitudinal_shift_in_cm⁻¹": 666}, "structure": {"cell": {"a": 3.788}, "sites": [["Cu", "3c", 0, 0.5, 0.5], ["N", "1b", 0.5, 0.5, 0.5]], "relaxed_in": "r²SCAN", "starting_structure": "a measured one from the Crystallography Open Database"}, "notes_on_the_results": {"notes": ["The electronic permittivity wasn't repeated. In r²SCAN the least direct gap is only 0.81 eV, and under 1 eV VASP's response needs more k-points than we give it time for. The ions' part of the permittivity wasn't repeated.", "The Born charges weren't repeated either, so only the lowest and highest transverse frequencies count as repeated.", "VASP calculated the vibrations at Γ from displacements in r²SCAN, for the crystal as our DFT code relaxed it.", "Optical vibrations at Γ in cm⁻¹, each with the element that has the largest share of its kinetic energy: 93 (×3, 100% Cu), 158 (×3, 89% Cu), 666 (×3, 82% N). In a polar crystal these are the transverse frequencies."]}, "run_times": {"this_calculation": ["Our DFT code, r²SCAN DFPT Γ-point phonons with their ground state (4 atoms, 500 k-points): 10 s on 4 vCPUs (AMD EPYC)."]}}